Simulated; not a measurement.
{"formula": "Cs2Te3", "space_group": "Cmc2_1", "property": "Seebeck coefficient against doping and temperature", "of": {"carriers": "electrons"}, "method": {"name": "Boltzmann equation at a constant relaxation time, on r²SCAN's bands with spin–orbit coupling and without rVV10", "program": "The DFT code and BoltzTraP2 26.3.1", "known_error": "In our tests on 18 doped crystals with gaps under 1 eV in r²SCAN, it missed 76 measured coefficients by 24 μV/K in the median, and nine in ten by under 100. Our checks add no k-points between the lines that a note describes, so a value can occasionally be off by several times what they show, above all where many bands cross near an edge, as in a supercell."}, "notes": ["Each mass is that of one parabolic band with as many electrons and the same conductivity or Seebeck coefficient. Those are of the electrons alone, and count the undoped crystal's own among them.", "While one sign of carrier conducts, the coefficient depends on how the relaxation time changes with energy, and not on its length. The second set of values has scattering in proportion to the density of states, which in doped crystals missed measurements by more, nearly always falling short, and sometimes had the wrong sign.", "The highest power factor is sought among the dopings of 10¹⁷ to 10²¹ per cm³ that give the coefficient the carriers' own sign, and leave the Fermi level within 0.5 eV of the gap.", "Doping only moves the Fermi level in the static crystal's bands, which is crude at 10²¹ per cm³. Phonon drag and polarons are left out, and whether the crystal can be so doped or so heated isn't calculated.", "The remaining notes are on the crystal's structure and ground state.", "Without spin–orbit coupling, a narrow gap in r²SCAN+rVV10 of a compound of Sb, Te, Hg or Tl can be too wide as well as too narrow."], "caution": "Some of these results are doubtful; see the notes after them.", "structure": {"cell": {"a": 8.581, "b": 12.132, "c": 8.567}, "sites": [["Cs", "4a", 0, 0.0802, 0], ["Cs", "4a", 0, 0.4095, 0.2168], ["Te", "4a", 0, 0.2808, 0.6539], ["Te", "8b", 0.2495, 0.3326, 0.8516]], "relaxed_in": "r²SCAN+rVV10", "starting_structure": "a calculated one from the Materials Project"}, "values": {"net_doping_per_cm3": [1e+18, 1e+19, 1e+20, 1e+21], "seebeck_coefficient_microvolt_per_K": {"300 K": [-453, -259, -97, -20], "600 K": [-536, -348, -164, -43], "900 K": [-374, -379, -210, -69]}, "seebeck_coefficient_with_scattering_by_density_of_states_microvolt_per_K": {"300 K": [-406, -214, -57, 1], "600 K": [-489, -295, -116, -3], "900 K": [-420, -337, -158, -16]}, "seebeck_coefficient_by_axis_microvolt_per_K": {"a": {"300 K": [-452, -257, -96, -17], "600 K": [-535, -346, -162, -36], "900 K": [-387, -377, -206, -60]}, "b": {"300 K": [null, null, null, null], "600 K": [null, null, null, null], "900 K": [null, null, null, null]}, "c": {"300 K": [-457, -263, null, null], "600 K": [-540, -354, -171, -53], "900 K": [-360, -385, -220, -83]}}, "conductivity_over_relaxation_time_1e18_per_ohm_m_s": {"300 K": [0.065, 0.65, 6.0, 38], "600 K": [0.061, 0.59, 5.5, 37], "900 K": [0.22, 0.59, 5.1, 36]}, "conductivity_over_relaxation_time_by_axis_1e18_per_ohm_m_s": {"a": {"300 K": [0.13, 1.2, 11, 68], "600 K": [0.12, 1.1, 10, 65], "900 K": [0.41, 1.1, 9.4, 62]}, "b": {"300 K": [null, null, null, null], "600 K": [null, null, null, null], "900 K": [null, null, null, null]}, "c": {"300 K": [0.065, 0.64, null, null], "600 K": [0.063, 0.61, 5.8, 46], "900 K": [0.24, 0.63, 5.5, 45]}}, "undoped_seebeck_coefficient_microvolt_per_K": {"600 K": -470, "900 K": -353}, "undoped_seebeck_coefficient_with_scattering_by_density_of_states_microvolt_per_K": {"600 K": -631, "900 K": -430}, "undoped_seebeck_coefficient_by_axis_microvolt_per_K": {"a": {"600 K": -510, "900 K": -370}, "b": {"600 K": null, "900 K": null}, "c": {"600 K": -414, "900 K": -332}}, "undoped_conductivity_over_relaxation_time_1e18_per_ohm_m_s": {"600 K": 0.011, "900 K": 0.2}, "undoped_conductivity_over_relaxation_time_by_axis_1e18_per_ohm_m_s": {"a": {"600 K": 0.021, "900 K": 0.36}, "b": {"600 K": null, "900 K": null}, "c": {"600 K": 0.012, "900 K": 0.22}}, "undoped_carriers_of_each_sign_per_cm3": {"600 K": 1.6e+17, "900 K": 3.2e+18}, "fermi_level_above_the_conduction_band_bottom_eV": {"300 K": [-0.07, -0.01, 0.09, 0.41], "600 K": [-0.2, -0.08, 0.07, 0.4], "900 K": [-0.25, -0.17, 0.03, 0.38]}, "conductivity_mass_in_electron_masses": {"300 K": [0.43, 0.43, 0.47, 0.74], "600 K": [0.48, 0.48, 0.51, 0.76], "900 K": [0.53, 0.53, 0.56, 0.79]}, "seebeck_mass_in_electron_masses": {"300 K": [0.73, 0.73, 0.75, 0.66], "600 K": [0.74, 0.74, 0.75, 0.72], "900 K": [0.75, 0.75, 0.75, 0.79]}, "highest_power_factor_over_relaxation_time_1e10_W_per_m_K2_s": {"300 K": 6.0, "600 K": 15, "900 K": 24}, "doping_at_that_power_factor_per_cm3": {"300 K": 5e+19, "600 K": 1e+20, "900 K": 2e+20}, "seebeck_coefficient_at_that_power_factor_microvolt_per_K": {"300 K": -135, "600 K": -148, "900 K": -156}, "gap_of_these_bands_eV": 0.74}, "ground_state": {"method": "r²SCAN+rVV10", "program": "dft", "energy_above_hull_meV_per_atom": 0, "magnetic_order": "none"}, "notes_on_the_results": {"notes": ["The undoped crystal's own electrons and holes change the coefficient by 10 μV/K or more up to 10¹⁹ per cm³ at 900 K, and the second set's often at heavier doping and lower temperature too. Those values hang on the gap, and on giving electrons and holes the same relaxation time. r²SCAN usually makes a gap too narrow. HSE06 gives these bands a gap of 1.08 eV.", "The bands have a gap of 0.74 eV, against a gap of 0.79 eV without spin–orbit coupling.", "Within 0.3 eV of their bottom, the conduction bands have minima at the zone-boundary point k = (0, 1, 0) (one valley). Here k is in the reciprocal axes of the conventional cell. Valleys with a barrier of under 15 meV between them count as one. Where two bands cross, the interpolation can make the crossing look like a valley.", "The sums count the calculated bands' states within 1.2 eV of the band edges, with BoltzTraP2's limit on the Fermi function's argument (fd._FD_XMAX) set to 60. For the second set, our script finds the mean squared velocity at each energy in bins of 0.005 meV, on up to eight randomly shifted k-meshes.", "BoltzTraP2 interpolated the bands from 513 k-points that symmetry leaves distinct, and misses further points near the edges by about 1 meV. The crystal's lattice planes lie up to 8.6 Å apart, so each k-point near a band edge was put on a line of 12 across the zone, at right angles to those planes. As a check, the sums were repeated with lines of half as many, and with a Fourier series that is smoother from one line to the next, each time with other random shifts. That changes the given tables of Seebeck coefficients and conductivities by 5% or less, with a coefficient's size taken as at least 86 μV/K and at most 500. Any that it changes by over 5%, or doesn't give, is null, as is an axis's coefficient wherever its conductivity is. So is any mass or power factor that rests on one, or itself changes by over 10%, or whose best doping isn't settled.", "The undoped values hang on the gap, and the coefficient above all on the assumption that electrons and holes have the same relaxation time. At 300 K so few carriers cross the gap that they aren't given.", "The values without an axis are for grains of all orientations side by side. It can conduct under 5% as well along b as it does at best, so the coefficient there is of little use, and a few carriers of the other sign can set it."]}, "run_times": {"this_property": ["r²SCAN single point, 2 runs (10 atoms): 14 s (3×3×3 k-mesh) and 29 s (90 k-points) on 4 vCPUs (AMD EPYC).", "r²SCAN single point with band energies (10 atoms, 60 k-points, bands at 78 k-points): 23 s on 16 vCPUs (AMD EPYC).", "r²SCAN single point with band energies (10 atoms, 60 k-points, bands at 17 k-points): 37 s on 4 vCPUs (AMD EPYC).", "r²SCAN+SOC single point with band energies, 3 runs (10 atoms, 48 k-points): from 33 s (bands at 24 k-points) to 2.1 min (bands at 142 k-points) on 16 vCPUs (AMD EPYC), summing to 4.4 min.", "r²SCAN+SOC single point with band energies, 2 runs (10 atoms, 48 k-points): 2.6 min (bands at 130 k-points) and 4.5 min (bands at 131 k-points) on 16 vCPUs (Intel Xeon).", "BoltzTraP2, band interpolation and Boltzmann transport, 3 runs (10 atoms, 18 bands): from 11 s to 11 s (both of those: 513 irreducible k-points) on 4 vCPUs (AMD EPYC), summing to 33 s.", "BoltzTraP2, band interpolation and search for valleys (10 atoms, 18 bands, 258 irreducible k-points): 3 s on 4 vCPUs (AMD EPYC).", "Together these used 3.3 vCPU-hours."]}}